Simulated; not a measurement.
{"material": "amorphous SiO₂/largely crystalline HfO₂ with an oxide layer of 75% Sn and 25% Ce", "family": "dipole layers between amorphous silica and largely crystalline hafnia", "design": {"dopant": "Sn", "codopant": "Ce", "share": 25}, "added_cations_1e14_per_cm2": {"Ce": 1.81, "Sn": 5.44}, "method": "Learned potentials made this structure. NEP89 quenched the two films, and PET-MAD relaxed them, and then, with every mass set to 25 u, melted the middle of the stack at 5000 K, held it at 3200 K for 4.5 ps, cooled it to 1400 K in 9 ps and then to 100 K, and relaxed it. r²SCAN at 500 eV (PAW, Γ point, dipole correction) then relaxed it for up to 12 steps, towards 0.12 eV/Å. Atoms tagged 0 stayed where the potentials put them, and those tagged 2 moved as one body. The undoped stacks' and crystalline oxides' values were calculated beforehand in the DFT code, with the same PAW files. A threshold shift is the vacuum step of a blank, which is the same stack with a layer of HfO₂, less this stack's.", "check_against_measurements": "This method missed its check: for six elements, differences between mean shifts were 0.32 V off, where 0.25 was allowed and predicting no change gives 0.44. That supports a large change's direction, and not its size. The other quantities are unchecked. No measured shift was compared for Ce. No measured shift was compared for Sn.", "limits": "There is no silicon channel, gate metal or fixed charge, and the layer was put at the interface by hand. The potentials have no explicit long-range electrostatics. PET-MAD's energies favour large dipoles more than r²SCAN's do, so it probably exaggerates differences between layers. The slab's free faces can set its gap. The melt's height is fixed by an assumed volume for each oxide, which the added thickness mostly repeats.", "note": "This is one small glass. Its step scatters from glass to glass by 0.6 to 1.2 V, depending on the layer, so only the mean of many is a prediction. A state's shares are as the DFT code divides it among the atoms, and another division would give other shares.", "zero_of_the_shifts": "The blank only adds HfO₂ to HfO₂, which should shift nothing, yet its vacuum step lies 0.26 ± 0.05 V from that of the stack with no layer, for an unknown cause. So the zero of these shifts is unsure by about that much, and those from the blank were mostly more negative than the measured ones. This layer's mean shift is negative from the blank and positive from the stack with no layer, so the calculation doesn't show which way it moves a threshold.", "threshold_shift_of_all_cells_V": {"mean": -0.17, "standard_error": 0.061, "cells": 120, "mean_from_the_stack_with_no_layer": 0.108}, "r2SCAN": {"vacuum_step_hafnia_less_silica_eV": -1.339, "slab_gap_eV": 2.003, "highest_filled_state_shares": {"Si": 0.01, "O": 0.95, "Hf": 0.0, "Sn": 0.02, "Ce": 0.02}, "lowest_empty_state_shares": {"Si": 0.0, "O": 0.03, "Hf": 0.0, "Sn": 0.0, "Ce": 0.97}, "threshold_shift_V": -0.079, "largest_force_left_eV_per_angstrom": 0.106, "dopants": {"Ce": {"effective_coordination_number": 4.3, "oxygen_bond_angstrom": 2.208, "share_of_its_oxygens_on_Si": 0.5, "share_of_its_oxygens_on_Hf": 0.6}, "Sn": {"effective_coordination_number": 4.64, "oxygen_bond_angstrom": 1.992, "share_of_its_oxygens_on_Si": 0.61, "share_of_its_oxygens_on_Hf": 0.26}}, "Si_O_Si_bridges": 38, "oxygens_on_one_Si": 20, "O_O_bonds": 0}, "structure_from_the_learned_potentials": {"cell_angstrom": [10.5, 10.5, 29.0], "elements": "Si O O Si Si Si Si O O Si Si O Si O O O O O O Si O O Si O O O O Si O Si O Si O O O O O O Si O O O Si O Si O Si Si O Si O Si Si O O Si O O O O O O O Si O Si O O O O O O O O O Hf Hf Hf O O O Hf O Hf O Hf O Hf Hf Hf O O O Hf O O Hf Hf O O Hf Hf O O O Hf O O Hf O O Hf O O O O O Hf Hf O O Hf O O Hf O O Hf Hf O O O O O O O O O O O Hf O O O O O O O O Sn Sn O Ce O Ce O O Sn O O Sn Sn O O Sn O O O", "tags": "000110000011010101110110011001011111011101001111100011011110010010101010121212222212222122112112112121211122111211212122112212222111211211211122111111111111111111111111", "positions_angstrom": [[0.76, 0.581, 5.697], [4.452, 4.374, 7.863], [8.65, 3.185, 6.586], [4.29, 10.212, 16.606], [10.476, 5.819, 12.186], [4.683, 7.5, 6.396], [5.706, 1.906, 5.79], [0.191, 9.733, 6.404], [2.17, 0.05, 5.045], [8.631, 1.666, 5.997], [6.43, 7.116, 10.447], [4.903, 7.369, 10.018], [9.533, 9.768, 7.546], [7.32, 4.837, 16.476], [4.379, 6.017, 5.784], [9.645, 7.024, 12.885], [1.183, 1.844, 6.622], [0.561, 1.337, 16.492], [7.238, 6.754, 9.077], [9.114, 3.681, 10.182], [5.341, 3.475, 5.525], [2.019, 3.256, 14.803], [6.048, 5.403, 13.059], [3.704, 10.429, 7.3], [3.813, 7.754, 7.752], [6.45, 7.414, 15.831], [1.003, 6.552, 11.116], [9.352, 4.511, 7.19], [2.787, 3.875, 5.886], [3.972, 7.518, 13.484], [4.206, 8.718, 5.406], [7.527, 6.193, 15.543], [10.1, 10.146, 9.042], [0.803, 5.28, 13.546], [8.522, 9.022, 15.406], [4.982, 9.828, 9.262], [7.197, 1.58, 5.247], [1.773, 1.03, 12.878], [3.608, 3.422, 8.94], [6.365, 5.91, 11.535], [8.646, 0.603, 7.24], [4.138, 3.981, 10.371], [1.56, 3.396, 6.834], [2.054, 3.38, 8.379], [4.024, 8.419, 9.208], [5.076, 8.698, 13.516], [1.978, 7.843, 11.276], [0.84, 4.355, 14.934], [2.551, 8.531, 9.906], [7.62, 7.162, 7.545], [9.89, 1.242, 5.004], [4.726, 0.668, 8.33], [0.66, 10.369, 12.684], [1.205, 5.34, 16.213], [8.622, 8.436, 7.542], [9.444, 0.637, 10.188], [7.048, 8.414, 11.134], [3.951, 1.824, 9.14], [5.851, 3.813, 12.94], [9.582, 4.357, 8.786], [0.354, 4.46, 6.555], [7.846, 0.502, 10.144], [4.675, 0.869, 5.07], [4.265, 4.461, 6.239], [9.828, 2.214, 10.123], [3.661, 10.243, 5.674], [3.289, 7.364, 12.057], [8.454, 5.859, 6.961], [1.262, 8.919, 12.267], [5.608, 1.663, 7.407], [7.503, 3.519, 10.297], [6.298, 7.531, 6.658], [2.246, 5.086, 20.017], [6.545, 1.525, 23.994], [7.311, 3.083, 18.214], [5.107, 1.524, 22.468], [6.055, 1.517, 18.755], [10.363, 5.019, 22.464], [6.22, 10.273, 22.181], [8.99, 5.018, 23.932], [3.694, 6.779, 21.989], [10.357, 1.523, 22.465], [9.871, 3.446, 18.124], [5.105, 8.525, 22.474], [3.692, 10.277, 21.986], [7.693, 10.272, 23.566], [8.952, 3.264, 21.981], [3.384, 6.783, 19.933], [7.695, 6.772, 23.566], [7.696, 3.269, 23.564], [9.739, 10.319, 18.301], [5.357, 1.223, 11.392], [3.734, 8.529, 23.946], [0.846, 5.091, 18.478], [10.09, 4.924, 20.273], [8.946, 6.774, 21.981], [3.337, 10.307, 19.874], [8.507, 10.173, 19.906], [1.293, 8.524, 23.993], [2.276, 8.502, 20.119], [2.443, 6.774, 23.57], [8.686, 3.261, 19.888], [6.228, 3.272, 22.173], [10.115, 1.624, 20.243], [7.514, 4.913, 19.996], [3.385, 3.33, 19.883], [0.979, 3.271, 22.173], [6.551, 5.02, 23.994], [0.865, 1.562, 18.624], [4.744, 6.633, 18.466], [9.1, 6.483, 15.7], [2.444, 3.272, 23.567], [9.881, 3.666, 15.074], [4.82, 8.622, 20.188], [0.972, 6.774, 22.18], [2.092, 6.837, 18.205], [0.97, 10.275, 22.18], [8.632, 6.672, 19.858], [2.44, 10.275, 23.57], [8.986, 8.524, 23.936], [7.512, 8.41, 20.122], [6.054, 8.31, 18.568], [3.736, 1.524, 23.942], [3.701, 3.27, 21.985], [6.011, 4.91, 18.421], [6.22, 6.775, 22.182], [1.299, 5.021, 23.993], [10.357, 8.524, 22.466], [5.112, 5.021, 22.469], [9.988, 0.162, 11.644], [2.814, 7.596, 14.635], [10.044, 8.596, 20.292], [8.942, 10.274, 21.979], [7.556, 1.502, 20.169], [4.858, 1.401, 20.377], [6.546, 8.523, 23.996], [1.927, 3.277, 18.334], [4.33, 8.669, 17.133], [1.293, 1.527, 23.995], [4.337, 0.475, 18.081], [0.766, 8.507, 18.619], [5.703, 0.002, 15.892], [3.739, 5.023, 23.938], [8.986, 1.518, 23.939], [0.203, 10.223, 14.279], [6.922, 10.169, 18.445], [4.758, 4.95, 16.657], [4.826, 3.19, 18.512], [10.058, 6.739, 18.449], [8.598, 3.264, 16.509], [9.591, 10.447, 16.227], [4.803, 5.002, 20.331], [3.618, 6.475, 16.381], [4.723, 6.079, 13.754], [0.03, 7.652, 14.756], [1.824, 10.288, 18.464], [8.205, 1.385, 16.213], [6.633, 9.216, 14.723], [9.703, 4.619, 11.408], [0.43, 8.773, 16.563], [5.763, 3.105, 11.128], [6.658, 10.277, 11.524], [7.296, 5.752, 14.0], [7.35, 10.378, 13.318], [1.761, 1.318, 14.857], [3.088, 0.163, 15.667], [7.231, 6.715, 18.328], [2.318, 1.563, 20.148]]}, "structure_after_r2SCAN": {"cell_angstrom": [10.5, 10.5, 29.0], "elements": "Si O O Si Si Si Si O O Si Si O Si O O O O O O Si O O Si O O O O Si O Si O Si O O O O O O Si O O O Si O Si O Si Si O Si O Si Si O O Si O O O O O O O Si O Si O O O O O O O O O Hf Hf Hf O O O Hf O Hf O Hf O Hf Hf Hf O O O Hf O O Hf Hf O O Hf Hf O O O Hf O O Hf O O Hf O O O O O Hf Hf O O Hf O O Hf O O Hf Hf O O O O O O O O O O O Hf O O O O O O O O Sn Sn O Ce O Ce O O Sn O O Sn Sn O O Sn O O O", "tags": "000110000011010101110110011001011111011101001111100011011110010010101010121212222212222122112112112121211122111211212122112212222111211211211122111111111111111111111111", "positions_angstrom": [[0.76, 0.581, 5.697], [4.452, 4.374, 7.863], [8.65, 3.185, 6.586], [4.545, 10.04, 16.534], [10.706, 5.688, 12.133], [4.683, 7.5, 6.396], [5.706, 1.906, 5.79], [0.191, 9.733, 6.404], [2.17, 0.05, 5.045], [8.631, 1.666, 5.997], [6.479, 7.096, 10.443], [4.973, 7.335, 9.954], [9.533, 9.768, 7.546], [7.622, 4.677, 16.381], [4.379, 6.017, 5.784], [9.865, 6.887, 12.813], [1.183, 1.844, 6.622], [0.887, 1.184, 16.429], [7.301, 6.753, 9.084], [9.207, 3.623, 10.175], [5.341, 3.475, 5.525], [2.282, 3.125, 14.674], [6.174, 5.349, 13.044], [3.704, 10.429, 7.3], [3.813, 7.754, 7.752], [6.773, 7.296, 15.797], [1.272, 6.417, 11.099], [9.352, 4.511, 7.19], [2.787, 3.875, 5.886], [4.159, 7.529, 13.508], [4.206, 8.718, 5.406], [7.807, 6.049, 15.46], [10.185, 10.115, 9.005], [1.055, 5.164, 13.478], [8.818, 8.901, 15.304], [5.034, 9.822, 9.229], [7.197, 1.58, 5.247], [2.106, 0.871, 12.804], [3.614, 3.416, 8.939], [6.422, 5.879, 11.518], [8.646, 0.603, 7.24], [4.187, 3.963, 10.364], [1.56, 3.396, 6.834], [2.054, 3.38, 8.379], [4.094, 8.417, 9.191], [5.269, 8.691, 13.597], [2.163, 7.763, 11.28], [1.094, 4.216, 14.845], [2.646, 8.531, 9.929], [7.62, 7.162, 7.545], [9.89, 1.242, 5.004], [4.726, 0.668, 8.33], [0.906, 10.299, 12.63], [1.488, 5.172, 16.125], [8.622, 8.436, 7.542], [9.598, 0.598, 10.181], [7.06, 8.382, 11.182], [3.943, 1.812, 9.147], [5.86, 3.779, 12.917], [9.582, 4.357, 8.786], [0.354, 4.46, 6.555], [8.005, 0.432, 10.192], [4.675, 0.869, 5.07], [4.265, 4.461, 6.239], [9.94, 2.174, 10.048], [3.661, 10.243, 5.674], [3.518, 7.401, 12.058], [8.454, 5.859, 6.961], [1.374, 8.778, 12.276], [5.608, 1.663, 7.407], [7.605, 3.462, 10.378], [6.298, 7.531, 6.658], [2.489, 4.884, 19.936], [6.768, 1.309, 23.894], [7.57, 2.852, 18.075], [5.33, 1.308, 22.368], [6.296, 1.304, 18.645], [10.586, 4.803, 22.364], [6.442, 10.056, 22.081], [9.213, 4.802, 23.832], [3.916, 6.563, 21.889], [10.58, 1.307, 22.365], [10.126, 3.249, 18.029], [5.328, 8.309, 22.374], [3.914, 10.061, 21.886], [7.916, 10.056, 23.466], [9.175, 3.047, 21.881], [3.643, 6.572, 19.829], [7.918, 6.555, 23.466], [7.919, 3.052, 23.464], [9.976, 10.162, 18.195], [5.479, 1.183, 11.364], [3.957, 8.313, 23.846], [1.098, 4.879, 18.413], [10.327, 4.707, 20.178], [9.168, 6.557, 21.882], [3.571, 10.095, 19.793], [8.742, 9.967, 19.803], [1.516, 8.308, 23.893], [2.512, 8.278, 20.033], [2.666, 6.557, 23.471], [8.921, 3.043, 19.789], [6.451, 3.056, 22.073], [10.343, 1.414, 20.152], [7.753, 4.689, 19.873], [3.639, 3.121, 19.787], [1.202, 3.055, 22.073], [6.774, 4.803, 23.894], [1.125, 1.357, 18.556], [5.002, 6.42, 18.348], [9.381, 6.334, 15.565], [2.667, 3.055, 23.467], [10.146, 3.514, 14.975], [5.056, 8.404, 20.075], [1.195, 6.557, 22.08], [2.349, 6.625, 18.112], [1.193, 10.058, 22.08], [8.872, 6.459, 19.758], [2.663, 10.058, 23.47], [9.209, 8.307, 23.836], [7.749, 8.196, 20.02], [6.31, 8.094, 18.455], [3.958, 1.308, 23.842], [3.924, 3.054, 21.885], [6.259, 4.705, 18.293], [6.443, 6.558, 22.082], [1.522, 4.805, 23.893], [10.58, 8.308, 22.366], [5.334, 4.805, 22.369], [10.246, 0.154, 11.6], [2.967, 7.529, 14.619], [10.275, 8.403, 20.182], [9.165, 10.058, 21.879], [7.779, 1.299, 20.065], [5.095, 1.195, 20.275], [6.769, 8.306, 23.896], [2.194, 3.082, 18.251], [4.589, 8.48, 16.995], [1.516, 1.311, 23.895], [4.55, 0.269, 18.018], [1.023, 8.288, 18.533], [5.992, -0.092, 15.915], [3.962, 4.806, 23.838], [9.208, 1.302, 23.839], [0.459, 10.195, 14.224], [7.176, 9.958, 18.352], [5.042, 4.761, 16.519], [5.084, 2.989, 18.416], [10.311, 6.528, 18.361], [8.872, 3.087, 16.41], [9.902, 10.304, 16.134], [5.038, 4.8, 20.227], [3.839, 6.263, 16.276], [4.909, 6.087, 13.794], [0.319, 7.533, 14.648], [2.059, 10.075, 18.397], [8.533, 1.23, 16.012], [6.912, 9.131, 14.728], [9.9, 4.51, 11.38], [0.71, 8.608, 16.484], [5.809, 3.079, 11.107], [6.805, 10.267, 11.567], [7.482, 5.614, 13.927], [7.556, 10.348, 13.329], [2.06, 1.194, 14.78], [3.386, 0.03, 15.556], [7.493, 6.509, 18.232], [2.556, 1.359, 20.061]]}, "run_times": ["melt and quench of 2 cells with the learned potential PET-MAD, 64 runs (168 atoms): 2,030 to 7,468 s each on 4 vCPUs (AMD EPYC, Intel Xeon).", "r²SCAN relaxation, 128 runs (168 atoms): 374 to 7,427 s each on 16 vCPUs (AMD EPYC, Intel Xeon).", "HSE06 single point, 3 runs (168 atoms): 549 to 1,929 s each on 16 vCPUs (AMD EPYC, Intel Xeon)."]}